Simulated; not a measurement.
{"film": "organosilicate glass (SiCOH) with one methyl group to three Si", "gas": "Ne", "method": "Plane-wave PAW DFT in VASP 6.6.1, at Γ, in fixed periodic cells with one neutral molecule or atom of the gas. The learned potential PET-MAD-S 1.6, with D3, proposed the sites and paths, and chose the optimiser's steps. Any structure here was then relaxed on r²SCAN+rVV10's own forces, with a cutoff of 400 eV and VASP's standard PAW datasets for most non-metals. Those settings also gave the vibrations, and leave multiple bonds such as N₂'s about 1% too long. Energies are single points at those structures, with more accurate datasets and a cutoff of 600 eV, in r²SCAN+rVV10, rev-vdW-DF2, PBE0-D3(BJ) and r²SCAN. The last lacks long-range dispersion, and any of them may prefer another site or path than the first's. Spin is assumed to be absent. Energies have no zero-point or thermal term, unless they say so.", "cells": "The film is modelled by 5 periodic cells, with no surface, which were chosen from 12 for a low energy and a wide gap. Each was built from chosen groups, with no dangling bond, by Wooten, Winer and Weaire's bond switching on our own rough springs, at a chosen 1.72 g/cm³, so its chemistry is assumed, and a deposited film has more defects. The learned potential PET-MAD-S 1.6 then relaxed each, with or without a brief anneal, and kept whichever of 60 or more local disturbances lowered it, and r²SCAN+rVV10 relaxed it to zero stress. This case tried 5 of them, with their atoms relaxed again in VASP.", "check_against_measurements": "This case has no verdict of its own. r²SCAN+rVV10's medians, with zero-point energy, were compared with measurements by marks that were set beforehand. For He, Ne, H₂, O₂, Ar and N₂ in plain, melt-quenched amorphous SiO₂ they're 0.07 eV from silica glass's heats of solution on average, and five bind too strongly. That passes the mark of 0.1 eV, but is 64% of their mean size, so it shows little more than that they're small. SiO₂ of ordinary density that was built by bond switching does the same.", "known_errors": "These are in r²SCAN+rVV10, with percentages of the values' mean size. A case's cells scatter by 0.12 eV (33%) on average, as a standard deviation, so a median of five is itself rough. In cells of 22 films, nearly all of light elements, eight k-points, relaxing at the final settings, or single points in a second code (our DFT code) each moved the value by at most 0.006 eV (under 2%) on average, as did eight copies of the cell with one molecule, in the learned potential. A harder search from another seed found a site more than 0.05 eV lower in 1 of 30 cells, by 0.38 eV (57% of that one).", "film_alone": {"atoms_in_a_cell": {"Si": 30, "C": 10, "O": 55, "H": 30}, "density_g_per_cm3": 1.81, "median_gap_at_Γ_eV": {"r²SCAN+rVV10": 6.2, "rev-vdW-DF2": 5.37, "PBE0-D3(BJ)": 8.0, "r²SCAN": 6.34}}, "definitions": "A cell's energy of solution is that of moving one molecule or atom from the vacuum to the lowest site found in that cell, and is negative where it binds. The gas has to stay whole, with no new covalent bond, though it may bind to a metal's ion, and H₂O, NH₃, HF and H₂ to any cation. The potential relaxed it from dozens of starts in each cell, and r²SCAN+rVV10 from the lowest few of those. A real film also has rare sites that cells so small lack, which could hold the first of a gas more tightly. The gas's vibrations are harmonic, with the film held. One whose force constant is negative or under 0.05 eV/Å² is listed as soft, and is raised to that wherever it's used. The film's strain energy is that of its atoms as they stand, with the gas taken away, minus the relaxed film's. Two of the film's atoms count as bonded up to 0.33 Å beyond their covalent radii's sum, but not a metal to a metal, Si or Ge, nor two cations that only share an edge. A bond is listed as broken or made only if their distance also changes by more than 0.5 Å.", "cells_with_a_value": 5, "median_energy_of_solution_eV": {"r²SCAN+rVV10": -0.14, "rev-vdW-DF2": -0.09, "PBE0-D3(BJ)": -0.07, "r²SCAN": -0.06}, "methods_with_dispersion_agree": {"on_the_sign": true, "spread_eV": 0.07, "as_a_percent_of_r²SCAN+rVV10's": 50}, "r²SCAN+rVV10's_median_with_the_gas's_zero-point_energy_eV": -0.13, "by_cell": {"cell 1": {"energy_above_the_free_gas_eV": {"r²SCAN+rVV10": -0.13, "rev-vdW-DF2": -0.09, "PBE0-D3(BJ)": -0.08, "r²SCAN": -0.06}, "r²SCAN+rVV10": {"zero-point_energy_above_the_free_gas's_eV": 0.01, "gas's_wavenumbers_per_cm": [30, 50, 60], "nearest_contacts_Å": "Ne···H 2.84, Ne···H 2.89, Ne···H 2.96, Ne···H 2.99, Ne···O 3.06, Ne···O 3.09", "gas's_Bader_charge": -0.01, "from_its_centre_to_the_untouched_film's_nearest_atom_Å": 2.84, "film's_largest_move_Å": "O 0.02", "film's_strain_energy_eV": 0.0, "film's_bonds_changed": "none", "film's_atoms_within_4_Å_of_that_centre": "H 2.74 -0.74 -0.18; H 0.97 2.24 -1.56; H 2.38 0.94 1.49; H -2.50 0.54 -1.56; O -2.52 1.03 1.41; O 0.67 -3.01 -0.14; O -0.38 1.18 2.89; O -1.92 -2.59 0.44; O 1.63 -2.33 2.21; Si 2.03 -2.89 0.75; C 3.19 -1.73 -0.08; Si -1.99 1.13 2.92; C 2.39 1.55 2.40; Si -0.78 -3.69 0.08; C -3.44 1.01 -1.26; Si 1.09 1.00 3.57; Si -3.80 0.64 0.50; O -0.79 -2.06 3.22; C 1.43 3.20 -1.81"}}, "cell 2": {"energy_above_the_free_gas_eV": {"r²SCAN+rVV10": -0.14, "rev-vdW-DF2": -0.06, "PBE0-D3(BJ)": -0.05, "r²SCAN": -0.05}, "r²SCAN+rVV10": {"zero-point_energy_above_the_free_gas's_eV": 0.01, "gas's_wavenumbers_per_cm": [40, 70, 80], "nearest_contacts_Å": "Ne···H 2.65, Ne···H 2.79, Ne···O 2.94, Ne···O 2.99, Ne···O 3.04, Ne···O 3.15", "gas's_Bader_charge": -0.02, "from_its_centre_to_the_untouched_film's_nearest_atom_Å": 2.57, "film's_largest_move_Å": "H 0.09", "film's_strain_energy_eV": 0.0, "film's_bonds_changed": "none", "film's_atoms_within_4_Å_of_that_centre": "H -0.77 2.52 0.22; H -2.40 1.13 -0.85; O -0.78 -0.77 -2.72; O 2.23 -0.72 1.85; O -1.98 -1.95 1.24; O 1.20 -2.85 0.62; O 1.59 1.80 2.15; O 1.83 -0.69 -2.68; C -0.81 3.02 1.20; H -1.43 2.41 1.86; Si 2.77 0.80 1.74; O 3.18 1.12 0.20; Si -2.38 -0.72 -2.45; O -2.66 -1.85 -1.33; C -2.89 0.92 -1.81; Si 2.51 -2.21 1.30; Si -2.31 -2.82 -0.09; Si 0.53 -1.20 -3.51; Si 0.89 3.24 1.85; O -1.03 -3.76 -0.38"}}, "cell 3": {"energy_above_the_free_gas_eV": {"r²SCAN+rVV10": -0.14, "rev-vdW-DF2": -0.09, "PBE0-D3(BJ)": -0.07, "r²SCAN": -0.05}, "r²SCAN+rVV10": {"zero-point_energy_above_the_free_gas's_eV": 0.01, "gas's_wavenumbers_per_cm": [40, 50, 70], "nearest_contacts_Å": "Ne···H 2.95, Ne···O 3.07, Ne···H 3.10, Ne···O 3.13, Ne···O 3.15, Ne···O 3.21", "gas's_Bader_charge": -0.01, "from_its_centre_to_the_untouched_film's_nearest_atom_Å": 2.94, "film's_largest_move_Å": "H 0.07", "film's_strain_energy_eV": 0.0, "film's_bonds_changed": "none", "film's_atoms_within_4_Å_of_that_centre": "H 2.19 -1.81 0.78; O -0.98 1.11 2.70; H 0.89 -2.28 1.89; O 0.93 1.89 -2.31; O 1.61 0.68 2.62; O 2.91 1.11 -0.78; O 1.81 -0.56 -2.61; O -0.26 3.21 -0.24; O -3.04 0.49 1.20; Si 2.25 0.96 -2.26; C 1.96 -2.05 1.82; Si -2.43 1.60 2.21; Si 0.45 1.62 3.27; H -1.62 -1.90 2.80; Si 0.40 3.32 -1.74; Si 2.50 -0.65 2.87; H -2.85 1.71 -2.05; H -2.98 -2.58 0.58"}}, "cell 4": {"energy_above_the_free_gas_eV": {"r²SCAN+rVV10": -0.14, "rev-vdW-DF2": -0.1, "PBE0-D3(BJ)": -0.08, "r²SCAN": -0.06}, "r²SCAN+rVV10": {"zero-point_energy_above_the_free_gas's_eV": 0.01, "gas's_wavenumbers_per_cm": ["soft", 50, 60], "nearest_contacts_Å": "Ne···O 3.04, Ne···H 3.05, Ne···O 3.07, Ne···O 3.14, Ne···H 3.21, Ne···O 3.28", "gas's_Bader_charge": -0.01, "from_its_centre_to_the_untouched_film's_nearest_atom_Å": 3.03, "film's_largest_move_Å": "O 0.02", "film's_strain_energy_eV": 0.0, "film's_bonds_changed": "none", "film's_atoms_within_4_Å_of_that_centre": "O -0.42 2.47 -1.73; H 2.55 0.78 1.47; O 1.66 -2.54 -0.45; O -1.80 -1.06 2.35; H 1.45 2.07 1.98; O 2.09 2.32 -0.98; O -3.25 -0.48 0.22; O -2.83 1.77 -1.16; C 2.49 1.85 1.73; O 3.04 -0.71 -1.71; Si 2.22 -2.09 -1.89; Si 1.10 2.64 -2.20; O -0.71 -3.60 -0.16; O 1.01 -1.98 -2.99; Si -3.10 -1.50 1.48; O -1.52 1.48 3.13; Si 0.82 -3.68 0.32; Si -3.69 1.07 0.01; H 3.01 -1.47 1.92; Si -1.93 3.05 -1.59"}}, "cell 5": {"energy_above_the_free_gas_eV": {"r²SCAN+rVV10": -0.15, "rev-vdW-DF2": -0.09, "PBE0-D3(BJ)": -0.07, "r²SCAN": -0.06}, "r²SCAN+rVV10": {"zero-point_energy_above_the_free_gas's_eV": 0.01, "gas's_wavenumbers_per_cm": [50, 50, 80], "nearest_contacts_Å": "Ne···H 2.53, Ne···H 2.89, Ne···H 2.89, Ne···O 2.96, Ne···O 3.17, Ne···O 3.18", "gas's_Bader_charge": -0.02, "from_its_centre_to_the_untouched_film's_nearest_atom_Å": 2.41, "film's_largest_move_Å": "H 0.13", "film's_strain_energy_eV": 0.0, "film's_bonds_changed": "none", "film's_atoms_within_4_Å_of_that_centre": "H 0.39 -0.88 -2.34; H 1.51 1.38 2.04; H 1.77 -0.36 2.26; O -2.38 0.33 1.72; O 0.20 3.12 -0.53; O 0.77 -3.04 -0.57; O -1.81 -2.54 -0.79; C 2.21 0.62 2.42; O -2.90 1.71 -0.48; C -0.03 -0.77 -3.34; Si -2.73 1.78 1.14; O -1.53 2.80 1.48; O -0.54 2.02 -2.84; O 3.06 -1.78 -0.30; H 3.13 0.68 1.82; O -1.75 -2.02 2.60; Si -0.72 -3.65 -0.37; Si -1.15 0.68 -3.50; Si -2.15 -0.54 3.07; O -2.58 0.39 -2.77; Si 2.24 -3.12 0.09; O -3.75 -0.75 -0.71; Si -3.53 0.64 -1.52; Si -0.58 3.84 0.70; Si 0.15 3.32 -2.17; H -0.59 -1.69 -3.56"}}}, "run_times": ["r²SCAN+rVV10 relaxation and vibrations of the free gas, in VASP (1 atoms): 50 s on 16 vCPUs (AMD EPYC).", "single points in r²SCAN+rVV10, then rev-vdW-DF2, then r²SCAN, then PBE0-D3(BJ), in VASP, 16 runs (1 to 126 atoms): 209 to 1,964 s each on 16 vCPUs (AMD EPYC, Intel Xeon).", "r²SCAN+rVV10 relaxation of the film alone, in VASP, 7 runs (125 atoms): 247 to 496 s each on 16 vCPUs (AMD EPYC, Intel Xeon).", "the search for sites and paths with the learned potential PET-MAD-S 1.6, 5 runs (126 atoms): 1,437 to 3,378 s each on 16 vCPUs (AMD EPYC).", "r²SCAN+rVV10 relaxation of the gas at a site, in VASP, 20 runs (126 atoms): 153 to 529 s each on 16 vCPUs (AMD EPYC, Intel Xeon).", "r²SCAN+rVV10 search for the saddle at a top, in VASP, 26 runs (126 atoms): 352 to 1,025 s each on 16 vCPUs (AMD EPYC, Intel Xeon).", "r²SCAN+rVV10 relaxations from both sides of the highest top, in VASP, 5 runs (126 atoms): 1,085 to 2,268 s each on 16 vCPUs (AMD EPYC, Intel Xeon).", "single points in r²SCAN+rVV10, in VASP, 10 runs (125 atoms): 203 to 387 s each on 16 vCPUs (AMD EPYC, Intel Xeon).", "r²SCAN+rVV10 vibrations of the gas in the held film, in VASP, 10 runs (126 atoms): 349 to 804 s each on 16 vCPUs (AMD EPYC, Intel Xeon)."]}